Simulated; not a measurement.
{"series": "on bare Mo(110): SiH₄ loses one H after another, the first as it arrives from the gas", "what_changes": "the number of ligands already lost", "about": "These values are gathered from the members' own records, and the series may have further members that aren't given here. A pair of members is compared in the methods that have both. The methods disagree on it if two put it in opposite orders, each by more than any stated margin, and it's otherwise too close to tell if one is within that margin. Signs are counted likewise. A percentage is null where the mean size is within the margin. Agreement between methods doesn't show that they're right.", "quantities": [{"quantity": "the barrier from the lowest earlier minimum on the surface to the saddle, in eV", "methods_and_checks": [{"for": ["0"], "about": "Plane-wave PAW DFT on slabs in the DFT code, with no zero-point terms. A learned potential proposed the structures, r²SCAN+rVV10 converged them, and any other method is a single point on those. This sort of step missed our check against measurements. Against 10 barriers from the gas to the dissociation of H₂, CH₄ and NH₃ on elemental metals, derived from experiments, r²SCAN+rVV10 was off by 0.34 eV on average (55% of their mean size), and too low in 9. Of 24 differences over 0.3 eV between those cases, r²SCAN+rVV10 had the right sign in 24, and was off by 0.26 eV (35%) on average. Most of the references are for a rigid face, where ours relaxes. That of H₂ on Ru is on the way in from the gas, where ours is a later saddle. No precursor was checked. RPBE has no dispersion term, so can put a state that dispersion binds, as it does a large adsorbed molecule, far too high. The methods' agreement is therefore also counted without it."}, {"for": ["1", "2"], "about": "Plane-wave PAW DFT on slabs in the DFT code, with no zero-point terms. A learned potential proposed the structures, r²SCAN+rVV10 converged them, and any other method is a single point on those. This sort of step hasn't been checked against measurements. Where 17 of our saddles' energies from the gas were set against experiments, mostly for small molecules on silicon and metals, r²SCAN+rVV10 was off by 0.38 eV on average (70% of their mean size), and too low in 16. On the same structures the error was 0.30 eV (55%) in rev-vdW-DF2, 0.28 eV (51%) in RPBE. RPBE has no dispersion term, so can put a state that dispersion binds, as it does a large adsorbed molecule, far too high. The methods' agreement is therefore also counted without it."}], "members": [{"member": "0", "r²SCAN+rVV10": 0.0, "rev-vdW-DF2": 0.0, "RPBE": 0.01}, {"member": "1", "note": "A path with no barrier was found."}, {"member": "2", "r²SCAN+rVV10": 0.01, "rev-vdW-DF2": 0.02, "RPBE": 0.03}], "agreement": {"margin": 0.03, "all methods but RPBE": {"on_each_member's_sign": {"agree": 0, "disagree": 0, "too_close_to_tell": 2}, "on_each_pair's_order": {"agree": 0, "disagree": 0, "too_close_to_tell": 1}}, "all methods": {"on_each_member's_sign": {"agree": 0, "disagree": 0, "too_close_to_tell": 2}, "on_each_pair's_order": {"agree": 0, "disagree": 0, "too_close_to_tell": 1}}, "rev-vdW-DF2 against r²SCAN+rVV10": {"on_each_member's_sign": {"agree": 0, "disagree": 0, "too_close_to_tell": 2}, "on_each_pair's_order": {"agree": 0, "disagree": 0, "too_close_to_tell": 1}, "mean_difference": 0.005, "mean_absolute_difference_as_percent_of_the_mean_size": null, "mean_absolute_difference_in_changes_between_members_as_percent_of_their_mean_size": null}, "RPBE against r²SCAN+rVV10": {"on_each_member's_sign": {"agree": 0, "disagree": 0, "too_close_to_tell": 2}, "on_each_pair's_order": {"agree": 0, "disagree": 0, "too_close_to_tell": 1}, "mean_difference": 0.015, "mean_absolute_difference_as_percent_of_the_mean_size": null, "mean_absolute_difference_in_changes_between_members_as_percent_of_their_mean_size": null}}}, {"quantity": "the largest rise on the whole way from the reactants to the products, any desorption included, in eV", "methods_and_checks": [{"for": ["0"], "about": "Plane-wave PAW DFT on slabs in the DFT code, with no zero-point terms. A learned potential proposed the structures, r²SCAN+rVV10 converged them, and any other method is a single point on those. This sort of step missed our check against measurements. Against 10 barriers from the gas to the dissociation of H₂, CH₄ and NH₃ on elemental metals, derived from experiments, r²SCAN+rVV10 was off by 0.34 eV on average (55% of their mean size), and too low in 9. Of 24 differences over 0.3 eV between those cases, r²SCAN+rVV10 had the right sign in 24, and was off by 0.26 eV (35%) on average. Most of the references are for a rigid face, where ours relaxes. That of H₂ on Ru is on the way in from the gas, where ours is a later saddle. No precursor was checked. RPBE has no dispersion term, so can put a state that dispersion binds, as it does a large adsorbed molecule, far too high. The methods' agreement is therefore also counted without it."}, {"for": ["1", "2"], "about": "Plane-wave PAW DFT on slabs in the DFT code, with no zero-point terms. A learned potential proposed the structures, r²SCAN+rVV10 converged them, and any other method is a single point on those. This sort of step hasn't been checked against measurements. Where 17 of our saddles' energies from the gas were set against experiments, mostly for small molecules on silicon and metals, r²SCAN+rVV10 was off by 0.38 eV on average (70% of their mean size), and too low in 16. On the same structures the error was 0.30 eV (55%) in rev-vdW-DF2, 0.28 eV (51%) in RPBE. RPBE has no dispersion term, so can put a state that dispersion binds, as it does a large adsorbed molecule, far too high. The methods' agreement is therefore also counted without it."}], "members": [{"member": "0", "r²SCAN+rVV10": 0.0, "rev-vdW-DF2": 0.0, "RPBE": 0.01}, {"member": "1", "note": "No saddle was found.", "r²SCAN+rVV10": 0.0}, {"member": "2", "r²SCAN+rVV10": 0.01, "rev-vdW-DF2": 0.02, "RPBE": 0.03}], "agreement": {"margin": 0.03, "all methods but RPBE": {"on_each_member's_sign": {"agree": 0, "disagree": 0, "too_close_to_tell": 2}, "on_each_pair's_order": {"agree": 0, "disagree": 0, "too_close_to_tell": 1}}, "all methods": {"on_each_member's_sign": {"agree": 0, "disagree": 0, "too_close_to_tell": 2}, "on_each_pair's_order": {"agree": 0, "disagree": 0, "too_close_to_tell": 1}}, "rev-vdW-DF2 against r²SCAN+rVV10": {"on_each_member's_sign": {"agree": 0, "disagree": 0, "too_close_to_tell": 2}, "on_each_pair's_order": {"agree": 0, "disagree": 0, "too_close_to_tell": 1}, "mean_difference": 0.005, "mean_absolute_difference_as_percent_of_the_mean_size": null, "mean_absolute_difference_in_changes_between_members_as_percent_of_their_mean_size": null}, "RPBE against r²SCAN+rVV10": {"on_each_member's_sign": {"agree": 0, "disagree": 0, "too_close_to_tell": 2}, "on_each_pair's_order": {"agree": 0, "disagree": 0, "too_close_to_tell": 1}, "mean_difference": 0.015, "mean_absolute_difference_as_percent_of_the_mean_size": null, "mean_absolute_difference_in_changes_between_members_as_percent_of_their_mean_size": null}}}, {"quantity": "the reaction energy, in eV", "methods_and_checks": [{"for": ["0"], "about": "Plane-wave PAW DFT on slabs in the DFT code, with no zero-point terms. A learned potential proposed the structures, r²SCAN+rVV10 converged them, and any other method is a single point on those. This sort of step missed our check against measurements. Against 10 barriers from the gas to the dissociation of H₂, CH₄ and NH₃ on elemental metals, derived from experiments, r²SCAN+rVV10 was off by 0.34 eV on average (55% of their mean size), and too low in 9. Of 24 differences over 0.3 eV between those cases, r²SCAN+rVV10 had the right sign in 24, and was off by 0.26 eV (35%) on average. Most of the references are for a rigid face, where ours relaxes. That of H₂ on Ru is on the way in from the gas, where ours is a later saddle. No precursor was checked. RPBE has no dispersion term, so can put a state that dispersion binds, as it does a large adsorbed molecule, far too high. The methods' agreement is therefore also counted without it."}, {"for": ["1", "2"], "about": "Plane-wave PAW DFT on slabs in the DFT code, with no zero-point terms. A learned potential proposed the structures, r²SCAN+rVV10 converged them, and any other method is a single point on those. This sort of step hasn't been checked against measurements. Where 17 of our saddles' energies from the gas were set against experiments, mostly for small molecules on silicon and metals, r²SCAN+rVV10 was off by 0.38 eV on average (70% of their mean size), and too low in 16. On the same structures the error was 0.30 eV (55%) in rev-vdW-DF2, 0.28 eV (51%) in RPBE. RPBE has no dispersion term, so can put a state that dispersion binds, as it does a large adsorbed molecule, far too high. The methods' agreement is therefore also counted without it."}], "members": [{"member": "0", "r²SCAN+rVV10": -3.23, "rev-vdW-DF2": -2.85, "RPBE": -2.21}, {"member": "1", "r²SCAN+rVV10": -0.46, "rev-vdW-DF2": -0.41, "RPBE": -0.39}, {"member": "2", "r²SCAN+rVV10": -0.44, "rev-vdW-DF2": -0.39, "RPBE": -0.36}], "agreement": {"margin": 0.03, "all methods but RPBE": {"on_each_member's_sign": {"agree": 3, "disagree": 0}, "on_each_pair's_order": {"agree": 2, "disagree": 0, "too_close_to_tell": 1}}, "all methods": {"on_each_member's_sign": {"agree": 3, "disagree": 0}, "on_each_pair's_order": {"agree": 2, "disagree": 0, "too_close_to_tell": 1}}, "rev-vdW-DF2 against r²SCAN+rVV10": {"on_each_member's_sign": {"agree": 3, "disagree": 0}, "on_each_pair's_order": {"agree": 2, "disagree": 0, "too_close_to_tell": 1}, "mean_difference": 0.16, "mean_absolute_difference_as_percent_of_the_mean_size": 11.6, "mean_absolute_difference_in_changes_between_members_as_percent_of_their_mean_size": 11.8}, "RPBE against r²SCAN+rVV10": {"on_each_member's_sign": {"agree": 3, "disagree": 0}, "on_each_pair's_order": {"agree": 2, "disagree": 0, "too_close_to_tell": 1}, "mean_difference": 0.39, "mean_absolute_difference_as_percent_of_the_mean_size": 28.3, "mean_absolute_difference_in_changes_between_members_as_percent_of_their_mean_size": 34.1}}}]}